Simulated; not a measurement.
{"formula": "Rb2Ce2CdSe6", "space_group": "C2/m", "property": "refractive index and optical absorption", "method": {"name": "r²SCAN+rVV10 by independent particles, moved to HSE06's gap, without excitons, local fields, phonons or spin–orbit coupling", "program": "dft", "known_error": "In our tests on 54 crystals with direct gaps over 1.2 eV, it missed the refractive index measured below the gap by 3% on average, while Abbe numbers were about a quarter too high, and absorption near the edge was often only half the measured."}, "notes": ["r²SCAN+rVV10 misplaces the f levels of Ce, so the transitions from or to them are unreliable.", "The onsets share the error of HSE06's gap. In our three tests on gaps that end in an empty f level, HSE06 without spin–orbit coupling lay 0 to 1.1 eV above the measured optical gap.", "Coordinates of k are in the reciprocal axes of the conventional cell.", "The remaining notes are on the crystal's structure and ground state.", "r²SCAN leaves the 4f electron of trivalent Ce at the Fermi level, which can make an insulator a metal. A partly filled 4f shell has several states in r²SCAN, and a calculation can end in one that is up to 0.1 eV per atom above the lowest.", "The gap in r²SCAN+rVV10 is typically 20 to 30% too narrow, by our tests."], "caution": "Some of these results are doubtful; see the notes after them.", "values": {"refractive_index_at_long_wavelengths": 2.46, "electronic_permittivity": 6.05, "refractive_index_at_589_nm": 3.45, "refractive_index_at_589_nm_by_polarisation": {"perpendicular to the ab plane": 2.57, "along b": 3.77, "along a": 3.86}, "birefringence_at_long_wavelengths": 0.336, "birefringence_at_589_nm": 1.288, "abbe_number": null, "onset_of_direct_absorption_at_1_per_μm_eV": 2.04, "onset_above_band_gap_eV": 0.16, "onset_of_direct_absorption_at_10_per_μm_eV": 2.13, "direct_absorption_at_589_nm_per_μm": 6.9, "efficiency_of_an_ideal_solar_cell_0.5_μm_thick_by_direct_absorption_percent": 21.0}, "structure": {"cell": {"a": 7.183, "b": 12.493, "c": 8.389, "beta": 106.04}, "sites": [["Rb", "4g", 0, 0.1628, 0], ["Ce", "4h", 0, 0.3336, 0.5], ["Cd", "2c", 0, 0, 0.5], ["Se", "4i", 0.2715, 0, 0.3069], ["Se", "8j", 0.2327, 0.1696, 0.6952]], "relaxed_in": "r²SCAN+rVV10", "starting_structure": "a calculated one from the Alexandria database"}, "ground_state": {"method": "r²SCAN+rVV10", "program": "dft", "energy_above_hull_meV_per_atom": 79, "magnetic_order": "none"}, "notes_on_the_results": {"notes": ["Every transition is moved up by 0.82 eV, which makes the least direct gap 1.95 eV, as in HSE06. The band gap in HSE06 is 1.88 eV, and without phonons nothing is absorbed between the two.", "The transition across r²SCAN+rVV10's least direct gap, at the zone-boundary point k = (0.5, 0.5, −0.5), is forbidden or nearly so: its Kane energy 2|p|²/m is under 0.01 eV. The first transition at that point whose mean Kane energy is 1 eV or more lies 2.24 eV higher.", "Some polarisation reaches 1 per μm at 1.97 eV, and at 2.12 eV all of them do, a spread of 0.15 eV. The first polarisation lies along a and the last nearly perpendicular to the ab plane, 81° apart. In between, the strongest absorption falls back to 1.8 per μm, at 2.04 eV.", "Up to 9 eV, the mean ε₂, smoothed by 0.1 eV, has peaks of 5.1 at 2.3 eV, 4.4 at 3.0 eV, 6.9 at 4.2 eV and 6.4 at 8.1 eV.", "Light of 589 nm lies above the direct gap, so the index there is the real part of a complex one, which we haven't tested and which can change fast with the wavelength. The mean index doesn't rise from 656 nm to 486, where it is 2.90 and 2.61, so it has no Abbe number.", "Sunlight (AM1.5G) offers 17.5 mA/cm² above the band gap of 1.88 eV, of which a film 500 nm thick on a mirror, with no reflection at its front, absorbs 14.4 by direct transitions. With only the radiative loss of a perfect absorber with that gap, a film's efficiency would be 21.0%.", "Spin–orbit coupling, which is left out, narrows the band gap by 0.07 eV, and may move the onsets by as much.", "The remaining notes are on the crystal's structure and ground state.", "Its Ce comes out tetravalent, with no moment, which is doubtful in a compound without N, O, F or Cl: in our tests Ce was trivalent in all 30 such compounds that had a gap and a measured structure, though most of their formulas ask for that. So the real crystal, if it exists, may have moments on Ce, and then a narrower gap or none, whatever the method's usual error."]}, "run_times": {"this_property": ["HSE06 single point with band energies (11 atoms, 48 k-points, bands at 5 k-points): 6.2 min on 16 vCPUs (Intel Xeon).", "r²SCAN+rVV10 single point with independent-particle optics (11 atoms, 48 k-points, 166 bands, k·p interpolation between the k-points): 2.0 min on 4 vCPUs (Intel Xeon).", "r²SCAN+rVV10 single point with independent-particle optics (11 atoms, 48 k-points, 1 k-point for the optics, 43 empty bands): 68 s on 4 vCPUs (Intel Xeon).", "Together these used 1.9 vCPU-hours."]}}